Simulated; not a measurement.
{"formula": "La6OsI10", "space_group": "P-1", "property": "spin–orbit splittings at the band edges", "method": {"name": "r²SCAN with spin–orbit coupling", "program": "dft", "known_error": "In our tests on 11 semiconductors with no atom heavier than tellurium, r²SCAN's split-off energies were typically 5% under the measured ones (in Carrier and Wei, arXiv:cond-mat/0403409), while its gaps are usually too narrow, and its spin splittings have had only one test against measurement (Sakano et al., arXiv:1205.3005)."}, "notes": ["The bands, and so the gap, were made self-consistent with spin–orbit coupling, with no atom moved.", "The crystal has an inversion, which with time reversal keeps every level twofold, so no band's spins are split.", "Coordinates of k are in the reciprocal axes of the conventional cell."], "caution": "The crystal's structure or ground state is in some doubt; see the notes after the results.", "values": {"r²SCAN_gap_with_the_coupling_eV": 0.3, "valence_top_at": "zone-boundary point k = (0.5, −0.5, 0)", "conduction_bottom_at": "Γ", "valence_spin_splitting_meV": 0, "valence_spin_splitting_coefficient_α_eV_Å": 0, "conduction_spin_splitting_meV": 0, "conduction_spin_splitting_coefficient_α_eV_Å": 0}, "structure": {"cell": {"a": 8.058, "b": 9.845, "c": 10.115, "alpha": 108.56, "beta": 97.67, "gamma": 105.92}, "sites": [["La", "2i", 0.0271, 0.7239, 0.9186], ["La", "2i", 0.1196, 0.0418, 0.7468], ["La", "2i", 0.3732, 0.144, 0.1804], ["Os", "1a", 0, 0, 0], ["I", "2i", 0.0895, 0.3731, 0.8164], ["I", "2i", 0.1929, 0.7235, 0.6373], ["I", "2i", 0.2763, 0.087, 0.4637], ["I", "2i", 0.368, 0.4765, 0.2796], ["I", "2i", 0.4488, 0.8134, 0.091]], "relaxed_in": "r²SCAN+rVV10", "starting_structure": "a measured one from the Crystallography Open Database"}, "ground_state": {"method": "r²SCAN+rVV10", "program": "dft", "energy_above_hull_meV_per_atom": 0, "magnetic_order": "none"}, "notes_on_the_results": {"notes": ["Without the coupling, neither edge is a threefold level that lies clear of the other bands, so no split-off energy is given.", "The remaining notes are on the crystal's structure and ground state.", "In r²SCAN+rVV10, a gap as narrow as this crystal's is often half the real one, or less."]}, "run_times": {"this_property": ["r²SCAN single point (17 atoms, 18 k-points): 27 s on 4 vCPUs (AMD EPYC).", "r²SCAN single point (17 atoms, 60 k-points): 22 s on 16 vCPUs (AMD EPYC).", "r²SCAN single point with band energies, 2 runs (17 atoms, 36 k-points): 18 s (bands at 14 k-points) and 72 s (bands at 140 k-points) on 16 vCPUs (AMD EPYC).", "r²SCAN+SOC single point with band energies (17 atoms, 36 k-points, with a search for the band edges over many further k-points): 82 s on 16 vCPUs (AMD EPYC).", "Together these used 54 vCPU-minutes."]}}